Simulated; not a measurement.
{"formula": "FrK2TaTe4", "space_group": "I-42m", "property": "electric field gradients and quadrupole couplings", "method": {"name": "r²SCAN+rVV10", "program": "dft", "known_error": "In our tests on 74 crystals, 83 quadrupole couplings of various elements lay typically 10% from the measured ones, and within 25% four times in five, though small ones can be far off."}, "notes": ["The gradients are for atoms at rest. Vzz is the tensor's principal value of largest size. A coupling is the size of eQVzz/h, for the isotope's tabulated quadrupole moment Q (Stone, IAEA, INDC(NDS)-0833, 2021).", "Spin–orbit coupling is left out, which can move the gradients at and beside Ta and Te. In our tests it moved some heavy elements' by next to nothing, and Bi's in Bi₂Se₃ by over half.", "We haven't compared a gradient at Fr with measurement, so the known error doesn't cover it.", "The remaining notes are on the crystal's structure and ground state.", "Nearly all the compounds of Fr from which the hull is built are copies of like elements' compounds, so a missing competing phase is likelier than usual.", "The gap in r²SCAN+rVV10 is typically 20 to 30% too narrow, by our tests."], "structure": {"cell": {"a": 8.48, "c": 9.287}, "sites": [["Fr", "2a", 0, 0, 0], ["K", "4c", 0, 0.5, 0], ["Ta", "2b", 0, 0, 0.5], ["Te", "8i", 0.1791, 0.1791, 0.3378]], "relaxed_in": "r²SCAN+rVV10", "starting_structure": "a guess, made by putting other elements into another crystal's structure, with its cell estimated from like compounds, by learned potentials and a fit to DFT's volumes"}, "values": {"sites": {"Fr": {"Vzz_1e21_V_per_m2": -20.1, "asymmetry": 0.0}, "K": {"Vzz_1e21_V_per_m2": -2.28, "asymmetry": 0.31, "Vzz_axis": "at right angles to c", "isotope": "39K", "quadrupole_coupling_size_MHz": 3.32, "highest_NQR_line_MHz": 1.69}, "Ta": {"Vzz_1e21_V_per_m2": 0.106, "asymmetry": 0.0, "isotope": "181Ta", "quadrupole_coupling_size_MHz": 8.11, "highest_NQR_line_MHz": 1.74}, "Te": {"Vzz_1e21_V_per_m2": 3.06, "asymmetry": 0.17}}}, "ground_state": {"method": "r²SCAN+rVV10", "program": "dft", "energy_above_hull_meV_per_atom": 15, "magnetic_order": "none"}, "run_times": {"this_property": ["r²SCAN+rVV10 single point with electric field gradients (8 atoms, 5×5×5 k-mesh): 46 s on 4 vCPUs (Intel Xeon)."]}}